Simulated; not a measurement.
{"formula": "Mg3VO4", "space_group": "Cmmm", "property": "lattice thermal conductivity", "of": {"temperature_K": 300}, "method": {"name": "the phonons' Boltzmann equation with three-phonon, four-phonon and isotope scattering but none by spins, and wave-like tunnelling between branches, on forces from r²SCAN+U", "program": "The DFT code, phono3py 4.13 and FourPhonon 1.3, with our own scripts for the force constants", "known_error": "In our test of r²SCAN near 300 K on 44 crystals that are bonded in three dimensions, it lay typically 13% above single crystals' measured values and 50% above polycrystals', and one in ten was off by a factor of 2. None of those was a metal or a magnet, or held hydrogen."}, "notes": ["The crystal is taken as perfectly ordered, and any mixing of its elements on one kind of site, as in a solid solution, would usually lower the conductivity, and greatly if their masses differ widely.", "The conductivity is a mean over directions, for the perfect lattice as it is at 0 K, whether or not that survives to this temperature.", "The force constants were fitted to the forces in 68 randomly displaced supercells, with Born charges found by perturbation theory with PBEsol+U, on the crystal as relaxed in that, with a U of 2.4 eV on V.", "The strongest bonds set the cubic forces' share, which says little of a loosely held atom.", "The carriers' medians are weighted by the heat that each mode carries, and that of the free path needn't be the product of the other two. These medians follow whichever modes still carry the heat, so more scattering can raise them.", "Branches are counted from the lowest at each wavevector.", "The phonons' mesh has 1,190 wavevectors, and a listed mode's share of the heat is that of all its equivalent wavevectors together. The modes nearest Γ also stand for the longer waves that the mesh misses, so their shares, and those of the lowest frequencies, depend on the mesh.", "Tunnelling between branches is in the conductivity, and is left out of the shares of the heat and of the medians.", "The grains' walls are taken to scatter every phonon. The values by axis within one grain have the bulk crystal's tunnelling.", "An element's sites are numbered in the order in which the structure lists them.", "The heat capacity and the diffusivity too are the vibrations' alone.", "Wavevectors q are in the reciprocal axes of the conventional cell.", "The remaining notes are on the crystal's structure and ground state.", "In our tests on oxides, the gap in r²SCAN with a U missed measured ones by 0.5 eV on average, and was about as often too wide as too narrow.", "r²SCAN+U can choose the wrong magnetic order, or give one to a crystal that really has none."], "caution": "The crystal's structure or ground state is in some doubt; see the notes after the results.", "values": {"conductivity_W_per_m_K": 32, "conductivity_by_axis_W_per_m_K": {"a": 31, "b": 28, "c": 36}, "isotopically_pure_conductivity_W_per_m_K": 33, "conductivity_in_100_nm_grains_W_per_m_K": 18, "conductivity_by_axis_within_one_100_nm_grain_W_per_m_K": {"a": 17, "b": 15, "c": 22}, "frequency_below_which_heat_is_carried_in_100_nm_grains_cm-1": {"50%": 209, "90%": 374}, "percent_of_heat_by_the_lowest_three_branches_in_100_nm_grains": 60, "lattice_thermal_diffusivity_mm2_per_s": 9.6, "isochoric_heat_capacity_MJ_per_m3_K": 3.27, "heat_carriers": {"median_free_path_nm": 53, "median_speed_km_per_s": 5.1, "median_lifetime_ps": 9.4, "percent_of_heat_capacity_that_carries_half_the_heat": 1.3}, "frequency_below_which_heat_is_carried_cm-1": {"50%": 142, "90%": 332}, "percent_of_heat_by_frequency_cm-1": {"0 to 50": 15, "50 to 100": 22, "100 to 150": 15, "150 to 200": 14, "200 to 250": 12, "250 to 300": 6, "300 to 350": 7, "350 to 400": 4, "over 400": 4}, "percent_of_heat_by_branch": {"1": 30, "2": 27, "3": 18, "4": 3, "5": 3, "6": 2, "7 to 24": 17}, "modes_that_carry_the_most_heat": [{"branch": 2, "at": "q = (0, 1/5, 0)", "equivalent_wavevectors": 2, "frequency_cm-1": 43, "speed_km_per_s": 5.5, "lifetime_ps": 240, "percent_of_heat": 4.2}, {"branch": 1, "at": "q = (0, 0, 1/17)", "equivalent_wavevectors": 2, "frequency_cm-1": 36, "speed_km_per_s": 5.5, "lifetime_ps": 290, "percent_of_heat": 4.0}, {"branch": 1, "at": "q = (1/7, 0, 1/17)", "equivalent_wavevectors": 4, "frequency_cm-1": 57, "speed_km_per_s": 5.4, "lifetime_ps": 130, "percent_of_heat": 3.5}, {"branch": 1, "at": "q = (0, 1/5, 0)", "equivalent_wavevectors": 2, "frequency_cm-1": 43, "speed_km_per_s": 5.5, "lifetime_ps": 190, "percent_of_heat": 3.3}, {"branch": 1, "at": "q = (1/7, 0, 0)", "equivalent_wavevectors": 2, "frequency_cm-1": 44, "speed_km_per_s": 5.5, "lifetime_ps": 180, "percent_of_heat": 3.2}, {"branch": 2, "at": "q = (1/7, 0, 1/17)", "equivalent_wavevectors": 4, "frequency_cm-1": 57, "speed_km_per_s": 5.4, "lifetime_ps": 93, "percent_of_heat": 2.5}, {"branch": 3, "at": "q = (1/7, 1/5, 0)", "equivalent_wavevectors": 4, "frequency_cm-1": 101, "speed_km_per_s": 8.9, "lifetime_ps": 22, "percent_of_heat": 1.6}, {"branch": 3, "at": "q = (0, 0, 1/17)", "equivalent_wavevectors": 2, "frequency_cm-1": 59, "speed_km_per_s": 8.8, "lifetime_ps": 43, "percent_of_heat": 1.5}], "heat_capacity_weighted_anharmonic_linewidth_percent_of_frequency": 0.67, "cubic_forces_at_classical_thermal_displacements_percent_of_harmonic": 13, "four_phonon_percent_of_heat_carrying_phonons_scattering": 7, "tunnelling_percent_of_conductivity": 1}, "structure": {"cell": {"a": 6.017, "b": 8.494, "c": 2.976}, "sites": [["Mg", "2a", 0, 0, 0], ["Mg", "4f", 0.25, 0.25, 0.5], ["V", "2b", 0.5, 0, 0], ["O", "4h", 0.2414, 0, 0.5], ["O", "4i", 0, 0.2467, 0]], "relaxed_in": "r²SCAN+U (U = 1 eV on V)", "starting_structure": "a calculated one from the Open Quantum Materials Database"}, "ground_state": {"method": "r²SCAN+U", "program": "dft", "energy_above_hull_meV_per_atom": 6, "magnetic_order": "antiferromagnetic"}, "notes_on_the_results": {"notes": ["The forces are those of the antiferromagnetic state that was calculated, at 0 K. Its spins then have less symmetry than the crystal, so the fit averages the force constants over their domains, and misses the harmonic forces by 0.7%. Heat that the spins carry is left out, and so is their scattering of phonons. That scattering would lower the lattice's part, above all where the spins are disordered. In our test at 300 K, MnF₂, MnO and MnTe, and NiO and Fe₂O₃ with a U, came out at 0.7 to 1.4 times their measured conductivities, but Cr₂O₃ at 3.4 times.", "The conductivity would be 10% higher without four-phonon scattering, and 1% lower in the relaxation-time approximation.", "Our own correction for the longest sound waves, which phono3py's mesh samples poorly, gives 12% of the conductivity.", "By the fitted force constants, the lowest optical mode at Γ is 255 cm⁻¹, moving the atoms mostly along c, with 51% of its kinetic energy on V, 37% on Mg (36% on Mg2) and 12% on O; and the lowest mode of the waves that double the cell, at q = (1/2, 1/2, 0), is 164 cm⁻¹, with 51% of its kinetic energy on V, 25% on O (13% on O2 and 12% on O1) and 24% on Mg (24% on Mg2).", "A separate calculation of its harmonic spectrum, by frozen waves, found no imaginary mode at its own wavevectors.", "The remaining notes are on the crystal's structure and ground state.", "The lowest calculated mixture of competing phases rests on the fitted energy of V, with which that metal's compounds are usually off by 0.1 eV for each of its atoms, and seldom by over 0.3. Alloys and other metal-rich compounds of V are left out in r²SCAN+U, and one of them might lower the mixture."]}, "run_times": {"this_property": ["Drawing of randomly displaced supercells: 2 s on 4 vCPUs (AMD EPYC).", "r²SCAN+U single point, 68 runs (spin-polarised): from 7 s (48 atoms, 2×2×2 k-mesh) to 54 s (80 atoms, 9 k-points) on 16 vCPUs, summing to 20 min.", "r²SCAN+U single point, 4 runs (48 atoms, spin-polarised): from 24 s (4 k-points) to 52 s (6 k-points) on 4 vCPUs (AMD EPYC), summing to 2.7 min.", "PBEsol+U single point (16 atoms, 72 k-points, spin-polarised): 11 s on 4 vCPUs (AMD EPYC).", "PBEsol+U single point (16 atoms, 245 k-points, spin-polarised): 8 s on 16 vCPUs (AMD EPYC).", "PBEsol+U relaxation (16 atoms, 72 k-points, spin-polarised, 5 steps): 7 s on 16 vCPUs (AMD EPYC).", "PBEsol+U single point with band energies, 2 runs (16 atoms, 245 k-points, spin-polarised): 9 s (bands at 19 k-points) and 11 s (bands at 113 k-points) on 16 vCPUs (AMD EPYC).", "PBEsol+U DFPT permittivity and Born charges with their ground state (16 atoms, 100 k-points, 144-point k-mesh for the field's response in a reduced basis, spin-polarised): 2.2 min on 16 vCPUs (AMD EPYC).", "phono3py and FourPhonon, phonon Boltzmann transport with three-phonon scattering and randomly sampled four-phonon processes, after a fit of force constants to given forces (8 atoms, 1,190 three-phonon q-points): 3.3 min on 16 vCPUs (AMD EPYC).", "Together these used 7.1 vCPU-hours."]}}